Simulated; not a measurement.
{"formula": "Sm2HfS5", "space_group": "Pnma", "property": "refractive index and optical absorption", "method": {"name": "r²SCAN by independent particles, moved to HSE06's gap, without excitons, local fields, phonons or spin–orbit coupling", "program": "our DFT code"}, "notes": ["The 4f electrons of Sm are held in the core, so every transition from or to them is missing, and the real crystal can absorb light below these onsets.", "The onsets share the error of HSE06's gap. In our tests on six semiconductors with 4f electrons in the core, HSE06's gap was narrower than the measured one, mostly an edge of absorption, by 0.35 eV on average and by up to 0.6.", "The remaining notes are on the crystal's structure and ground state.", "Sm is calculated as trivalent, with its 4f electrons held in the core, so their moment and levels are left out. Its PAW file is pslibrary's, regenerated with an added f projector that was set by agreement with VASP.", "Sm's empty 4f level may really lie below the conduction band, and narrow the gap.", "The gap in r²SCAN is typically 20 to 30% too narrow, by our tests.", "The ground state's values with spin–orbit coupling are our DFT code's without it, plus the changes that VASP finds in r²SCAN, since our DFT code can't add it with our PAW files that hold 4f electrons in the core."], "caution": "Some of these results are doubtful; see the notes after them.", "structure": {"cell": {"a": 11.586, "b": 7.88, "c": 7.331}, "sites": [["Sm", "8d", 0.177, 0.0017, 0.0301], ["Hf", "4c", 0.4935, 0.25, 0.0735], ["S", "4c", 0.206, 0.25, 0.318], ["S", "4c", 0.3175, 0.25, 0.8396], ["S", "4c", 0.4956, 0.25, 0.444], ["S", "8d", 0.0881, 0.0352, 0.6631]], "relaxed_in": "r²SCAN", "starting_structure": "a calculated one from the Materials Project"}, "values": {"refractive_index_at_long_wavelengths": 2.77, "electronic_permittivity": 7.68, "refractive_index_at_589_nm": 3.0, "refractive_index_at_589_nm_by_polarisation": {"along a": 2.97, "along b": 3.06, "along c": 2.96}, "birefringence_at_long_wavelengths": 0.063, "birefringence_at_589_nm": 0.091, "abbe_number": null, "onset_of_direct_absorption_at_1_per_μm_eV": 2.47, "onset_above_band_gap_eV": 0.61, "onset_of_direct_absorption_at_10_per_μm_eV": 3.22, "direct_absorption_at_589_nm_per_μm": 0.17, "efficiency_of_an_ideal_solar_cell_0.5_μm_thick_by_direct_absorption_percent": 11.5}, "ground_state": {"method": "r²SCAN", "program": "our DFT code", "energy_above_hull_meV_per_atom": 0, "magnetic_order_without_4f_moments": "none"}, "notes_on_the_results": {"notes": ["Every transition is moved up by 0.47 eV, which makes the least direct gap 1.86 eV, as in HSE06. That is also its band gap.", "The transition across r²SCAN's least direct gap, at Γ, is weak: its Kane energy 2|p|²/m is 0.09 eV, as a mean over polarisations (0.00 along a, 0.00 along b and 0.26 along c). The first transition at that point whose mean Kane energy is 1 eV or more lies 1.09 eV higher.", "Direct absorption that is under 1 per μm, but can still matter in a thick piece, begins at the least direct gap of 1.86 eV.", "Some polarisation reaches 1 per μm at 2.32 eV, and at 2.60 eV all of them do, a spread of 0.29 eV. By axis, it is first reached at 2.60 eV along a, 2.32 eV along b and 2.45 eV along c. In between, the strongest absorption falls back to 1.3 per μm, at 2.56 eV.", "Up to 9 eV, the mean ε₂, smoothed by 0.1 eV, has a peak of 12 at 5.5 eV.", "Light of 589 nm lies above the direct gap, so the index there is the real part of a complex one, which we haven't tested and which can change fast with the wavelength. The mean index rises by 0.2006 from 656 to 486 nm, for an Abbe number of 10.0, which doesn't count, since the crystal absorbs at or near those wavelengths.", "Sunlight (AM1.5G) offers 18.0 mA/cm² above the band gap of 1.86 eV, of which a film 500 nm thick on a mirror, with no reflection at its front, absorbs 8.1. With only the radiative loss of a perfect absorber with that gap, a film's efficiency would be 11.5%."], "on_the_method": {"known_error": "We have no test with 4f electrons held in the core, and in our tests on 54 other crystals with direct gaps over 1.2 eV, it missed the refractive index measured below the gap by 3% on average."}}, "run_times": {"this_property": ["Our DFT code, HSE06 single point with band energies (32 atoms, 24 k-points, bands at 1 k-point): 6.5 min on 32 vCPUs (AMD EPYC).", "Our DFT code, r²SCAN single point with independent-particle optics (32 atoms, 24 k-points, 187 empty bands, k·p interpolation between the k-points): 11 min on 16 vCPUs (AMD EPYC).", "Our DFT code, r²SCAN single point with independent-particle optics (32 atoms, 24 k-points, 1 k-point for the optics, 105 empty bands): 77 s on 4 vCPUs (AMD EPYC).", "Together these used 6.6 vCPU-hours."]}}